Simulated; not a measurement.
{"formula": "C11H17NO3", "space_group": "P1", "property": "band gap under pressure", "method": {"name": "r²SCAN+rVV10, from cells of slightly less and more volume with the shape and atoms relaxed, at 0 K", "program": "dft", "known_error": "In our tests of r²SCAN on nine mostly stiff crystals without moments, the gap's dE/d ln V was on average 1.0 eV from the measured one and its dE/dP 7 meV per GPa, though a soft crystal's error per GPa can be many times that."}, "notes": ["Its molecules, chains or layers are only weakly bound to one another, so the modulus, and any slope per GPa, is rough.", "The remaining notes are on the crystal's structure and ground state.", "In a crystal of molecules, the gap in r²SCAN+rVV10 was typically 35 to 45% narrower than by G₀W₀ in our tests."], "caution": "Some of these results are doubtful; see the notes after them.", "structure": {"cell": {"a": 5.782, "b": 6.358, "c": 8.253, "alpha": 107.85, "beta": 100.48, "gamma": 106.05}, "sites": [["C", "1a", 0, 0, 0], ["C", "1a", 0.0072, 0.4104, 0.1576], ["C", "1a", 0.0349, 0.2461, 0.99], ["C", "1a", 0.2043, 0.0035, 0.1405], ["C", "1a", 0.285, 0.3544, 0.9595], ["C", "1a", 0.3794, 0.0375, 0.4066], ["C", "1a", 0.5333, 0.002, 0.3042], ["C", "1a", 0.5358, 0.6843, 0.7013], ["C", "1a", 0.7949, 0.8052, 0.6877], ["C", "1a", 0.819, 0.2002, 0.8308], ["C", "1a", 0.8437, 0.6583, 0.5245], ["H", "1a", -0.002, 0.5721, 0.1405], ["H", "1a", 0.0236, 0.7549, 0.5132], ["H", "1a", 0.1678, 0.4613, 0.2727], ["H", "1a", 0.2985, 0.5249, 0.9506], ["H", "1a", 0.299, 0.2395, 0.8358], ["H", "1a", 0.3883, 0.0633, 0.5428], ["H", "1a", 0.4441, 0.3825, 0.0681], ["H", "1a", 0.3934, 0.6522, 0.581], ["H", "1a", 0.4897, 0.7857, 0.8154], ["H", "1a", 0.525, 0.5143, 0.7098], ["H", "1a", 0.6396, 0.1461, 0.8606], ["H", "1a", 0.7176, 0.9923, 0.3413], ["H", "1a", 0.6952, 0.6202, 0.4056], ["H", "1a", 0.8233, 0.9422, 0.0331], ["H", "1a", 0.8421, 0.3617, 0.8038], ["H", "1a", 0.8361, 0.3272, 0.1867], ["H", "1a", 0.8477, 0.4919, 0.5338], ["O", "1a", 0.1663, 0.0387, 0.3031], ["O", "1a", 0.8188, 0.0268, 0.673], ["O", "1a", 0.992, 0.8351, 0.8354], ["N", "1a", 0.4192, 0.9818, 0.1343]], "relaxed_in": "r²SCAN+rVV10", "starting_structure": "a measured one from the Crystallography Open Database"}, "values": {"gap_slope_with_pressure_meV_per_GPa": -69.2, "gap_slope_with_log_volume_eV": 0.75, "least_direct_gap_slope_with_log_volume_eV": 0.76, "hydrostatic_bulk_modulus_GPa": 10.8}, "ground_state": {"method": "r²SCAN+rVV10", "program": "dft", "energy_above_hull_meV_per_atom": 182, "band_gap_eV": 4.71, "magnetic_order": "none"}, "notes_on_the_results": {"notes": ["With 2% less and more volume (steps of 0.02 in ln V), and the shape and atoms relaxed, the pressure changes by +0.23 and −0.20 GPa, which is a bulk modulus of 10.8 GPa. Each 1% of volume changes a by 0.38%, b by 0.31% and c by 0.22%, and the angles too.", "The r²SCAN+rVV10 gap changes by −15 meV when squeezed and by +15 meV when stretched, so dE/d ln V is 0.75 eV and dE/dP is −69.2 meV per GPa.", "The least direct gap changes by −16 meV when squeezed and by +15 meV when stretched, so its dE/d ln V is 0.76 eV and its dE/dP is −70.3 meV per GPa.", "A slope of under 1 eV in the volume is within the method's error, so even its sign is unsure.", "The remaining notes are on the crystal's structure and ground state.", "Its volume ends 6% smaller than in the measured structure from which it began. The calculation leaves out thermal and zero-point expansion."]}, "run_times": {"this_property": ["r²SCAN+rVV10 relaxation in a fixed cell, 11 runs (32 atoms, 160 k-points): from 14 s (1 step) to 2.5 min (10 steps) on 16 vCPUs, summing to 9.5 min.", "r²SCAN+rVV10 single point with band energies, 3 runs (32 atoms, bands at 67 k-points): from 8 s (45 k-points) to 26 s (48 k-points) on 16 vCPUs, summing to 50 s.", "Together these used 2.8 vCPU-hours."]}}